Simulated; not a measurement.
{"series": "HfO2 with 2n Sc on cation sites and n anion vacancies, in a cell of 32 formula units, as a (111) film at 0% strain", "what_changes": "the number n", "about": "These values are gathered from the members' own records, and the series may have further members that aren't given here. A pair of members is compared in the methods that have both. The methods disagree on it if two put it in opposite orders, each by more than any stated margin, and it's otherwise too close to tell if one is within that margin. Signs are counted likewise. A percentage is null where the mean size is within the margin. Agreement between methods doesn't show that they're right.", "quantities": [{"quantity": "the monoclinic (P2₁/c) phase's energy over that of the polar phase in the film's named orientation, in meV per formula unit", "methods_and_checks": ["DFT, from structures that the learned potential PET-MAD proposed. Each semilocal functional has its own relaxations, and any other method is a single point on those of r²SCAN+rVV10. A film is a bulk cell, strained from its own composition's stress-free polar phase. This phase takes its lowest orientation on that plane in r²SCAN+rVV10, while the polar one that it's set against isn't turned. The other methods mostly keep that orientation, which needn't be their lowest. The nearest checks against measurements follow, for r²SCAN+rVV10. The tetragonal phase's energy over the monoclinic's at 0 K, against the heats of that change in hot HfO2 and ZrO2: 28% too high on 2 values (mark 30%); the change is 98% off. This missed our marks. Whether the dopants with which one lab found a high remanent polarisation (Y, La, Sr, Ba, Nd, Sm and Er) favour polar over monoclinic HfO2, at 6.25%, more than those with a low one (Al, Ga, In, Mg, Co and Ni): 42 of 42 pairs go the right way. This met our marks. The order within either group wasn't tested. Which way HfO2's phases move with more Y, Sr, Ba, Mg or Ce, against experiment: 5 of 6 go the right way. This met our marks. The wrong one is Mg's."], "members": [{"member": "n = 0 (Hf32O64)", "note": "Its own record lists a doubt. The cell that is listed as the monoclinic phase is strongly distorted, and lies 28% of the way to the tetragonal phase.", "r²SCAN": 24.4, "PBEsol": 35.7, "LDA": 58.4, "HSE06": 9.7}, {"member": "n = 1 (Hf30Sc2O63)", "note": "Its own record lists a doubt. The cell that is listed as the monoclinic phase is strongly distorted, and lies 28% of the way to the tetragonal phase.", "r²SCAN": 22.9, "PBEsol": 32.8, "LDA": 53.7, "HSE06": 8.3}, {"member": "n = 2 (Hf28Sc4O62)", "note": "No value, as the monoclinic phase relaxed to a structure nearer to the polar phase."}]}, {"quantity": "the tetragonal (P4₂/nmc) phase's energy over that of the polar phase in the film's named orientation, in meV per formula unit", "methods_and_checks": ["DFT, from structures that the learned potential PET-MAD proposed. Each semilocal functional has its own relaxations, and any other method is a single point on those of r²SCAN+rVV10. A film is a bulk cell, strained from its own composition's stress-free polar phase. This phase takes its lowest orientation on that plane in r²SCAN+rVV10, while the polar one that it's set against isn't turned. The other methods mostly keep that orientation, which needn't be their lowest. The nearest checks against measurements follow, for r²SCAN+rVV10. The tetragonal phase's energy over the monoclinic's at 0 K, against the heats of that change in hot HfO2 and ZrO2: 28% too high on 2 values (mark 30%); the change is 98% off. This missed our marks. Whether the dopants with which one lab found a high remanent polarisation (Y, La, Sr, Ba, Nd, Sm and Er) favour polar over monoclinic HfO2, at 6.25%, more than those with a low one (Al, Ga, In, Mg, Co and Ni): 42 of 42 pairs go the right way. This met our marks. The order within either group wasn't tested. Which way HfO2's phases move with more Y, Sr, Ba, Mg or Ce, against experiment: 5 of 6 go the right way. This met our marks. The wrong one is Mg's."], "members": [{"member": "n = 0 (Hf32O64)", "r²SCAN+rVV10": 81.8, "r²SCAN": 83.0, "PBEsol": 75.9, "LDA": 69.6, "HSE06": 77.7}, {"member": "n = 1 (Hf30Sc2O63)", "note": "Its own record lists a doubt. The cell that is listed as tetragonal is so only on average. It has distorted with the cell's own period, and only 30% of the Hf and Zr that could have eight bonds keep them. An undistorted tetragonal phase would lie higher.", "r²SCAN+rVV10": 48.9, "r²SCAN": 49.2, "PBEsol": 43.0, "LDA": 39.5, "HSE06": 43.6}, {"member": "n = 2 (Hf28Sc4O62)", "note": "Its own record lists a doubt. The cell that is listed as tetragonal is so only on average. It has distorted with the cell's own period, and only 62% of the Hf and Zr that could have eight bonds keep them. An undistorted tetragonal phase would lie higher.", "r²SCAN": 17.0, "PBEsol": 11.3, "LDA": 3.6, "HSE06": 12.6}]}, {"quantity": "the best-oriented polar phase's energy over that of the polar phase in the film's named orientation, in meV per formula unit", "methods_and_checks": ["DFT, from structures that the learned potential PET-MAD proposed. Each semilocal functional has its own relaxations, and any other method is a single point on those of r²SCAN+rVV10. A film is a bulk cell, strained from its own composition's stress-free polar phase. This phase takes its lowest orientation on that plane in r²SCAN+rVV10, while the polar one that it's set against isn't turned. The other methods mostly keep that orientation, which needn't be their lowest. The nearest checks against measurements follow, for r²SCAN+rVV10. The tetragonal phase's energy over the monoclinic's at 0 K, against the heats of that change in hot HfO2 and ZrO2: 28% too high on 2 values (mark 30%); the change is 98% off. This missed our marks. Whether the dopants with which one lab found a high remanent polarisation (Y, La, Sr, Ba, Nd, Sm and Er) favour polar over monoclinic HfO2, at 6.25%, more than those with a low one (Al, Ga, In, Mg, Co and Ni): 42 of 42 pairs go the right way. This met our marks. The order within either group wasn't tested. Which way HfO2's phases move with more Y, Sr, Ba, Mg or Ce, against experiment: 5 of 6 go the right way. This met our marks. The wrong one is Mg's."], "members": [{"member": "n = 0 (Hf32O64)", "r²SCAN+rVV10": 0.0, "r²SCAN": 0.0, "PBEsol": 0.0, "LDA": 0.0, "HSE06": 0.0}, {"member": "n = 1 (Hf30Sc2O63)", "r²SCAN+rVV10": -0.1, "r²SCAN": -0.1, "PBEsol": -0.2, "LDA": -0.2, "HSE06": -0.4}, {"member": "n = 2 (Hf28Sc4O62)", "r²SCAN+rVV10": 0.0, "r²SCAN": 0.0, "PBEsol": 0.0, "LDA": 0.0, "HSE06": 0.0}], "agreement": {"margin": 2.0, "all methods": {"on_each_member's_sign": {"agree": 0, "disagree": 0, "too_close_to_tell": 3}, "on_each_pair's_order": {"agree": 0, "disagree": 0, "too_close_to_tell": 3}}, "r²SCAN against r²SCAN+rVV10": {"on_each_member's_sign": {"agree": 0, "disagree": 0, "too_close_to_tell": 3}, "on_each_pair's_order": {"agree": 0, "disagree": 0, "too_close_to_tell": 3}, "mean_difference": 0.0, "mean_absolute_difference_as_percent_of_the_mean_size": null, "mean_absolute_difference_in_changes_between_members_as_percent_of_their_mean_size": null}, "PBEsol against r²SCAN+rVV10": {"on_each_member's_sign": {"agree": 0, "disagree": 0, "too_close_to_tell": 3}, "on_each_pair's_order": {"agree": 0, "disagree": 0, "too_close_to_tell": 3}, "mean_difference": -0.0333, "mean_absolute_difference_as_percent_of_the_mean_size": null, "mean_absolute_difference_in_changes_between_members_as_percent_of_their_mean_size": null}, "LDA against r²SCAN+rVV10": {"on_each_member's_sign": {"agree": 0, "disagree": 0, "too_close_to_tell": 3}, "on_each_pair's_order": {"agree": 0, "disagree": 0, "too_close_to_tell": 3}, "mean_difference": -0.0333, "mean_absolute_difference_as_percent_of_the_mean_size": null, "mean_absolute_difference_in_changes_between_members_as_percent_of_their_mean_size": null}, "HSE06 against r²SCAN+rVV10": {"on_each_member's_sign": {"agree": 0, "disagree": 0, "too_close_to_tell": 3}, "on_each_pair's_order": {"agree": 0, "disagree": 0, "too_close_to_tell": 3}, "mean_difference": -0.1, "mean_absolute_difference_as_percent_of_the_mean_size": null, "mean_absolute_difference_in_changes_between_members_as_percent_of_their_mean_size": null}}}, {"quantity": "the polar phase's gap, in eV", "methods_and_checks": ["DFT, from structures that the learned potential PET-MAD proposed. Each semilocal functional has its own relaxations, and any other method is a single point on those of r²SCAN+rVV10. A film is a bulk cell, strained from its own composition's stress-free polar phase. The gap counts a defect's level. The nearest checks against measurements follow. The HSE06 gap, against a film of Hf0.5Zr0.5O2: 6% too high on 1 value (mark 10%). This met our marks."], "members": [{"member": "n = 0 (Hf32O64)", "r²SCAN+rVV10": 4.98, "r²SCAN": 4.98, "PBEsol": 4.38, "LDA": 4.37, "HSE06": 6.14}, {"member": "n = 1 (Hf30Sc2O63)", "r²SCAN+rVV10": 3.9, "r²SCAN": 3.99, "PBEsol": 3.52, "LDA": 3.47, "HSE06": 5.06}, {"member": "n = 2 (Hf28Sc4O62)", "r²SCAN+rVV10": 4.3, "r²SCAN": 4.36, "PBEsol": 3.81, "LDA": 3.79, "HSE06": 5.41}], "agreement": {"margin": 0.03, "all methods": {"on_each_member's_sign": {"agree": 3, "disagree": 0}, "on_each_pair's_order": {"agree": 3, "disagree": 0}}, "r²SCAN against r²SCAN+rVV10": {"on_each_member's_sign": {"agree": 3, "disagree": 0}, "on_each_pair's_order": {"agree": 3, "disagree": 0}, "mean_difference": 0.05, "mean_absolute_difference_as_percent_of_the_mean_size": 1.1, "mean_absolute_difference_in_changes_between_members_as_percent_of_their_mean_size": 8.3}, "PBEsol against r²SCAN+rVV10": {"on_each_member's_sign": {"agree": 3, "disagree": 0}, "on_each_pair's_order": {"agree": 3, "disagree": 0}, "mean_difference": -0.49, "mean_absolute_difference_as_percent_of_the_mean_size": 11.2, "mean_absolute_difference_in_changes_between_members_as_percent_of_their_mean_size": 20.4}, "LDA against r²SCAN+rVV10": {"on_each_member's_sign": {"agree": 3, "disagree": 0}, "on_each_pair's_order": {"agree": 3, "disagree": 0}, "mean_difference": -0.517, "mean_absolute_difference_as_percent_of_the_mean_size": 11.8, "mean_absolute_difference_in_changes_between_members_as_percent_of_their_mean_size": 16.7}, "HSE06 against r²SCAN+rVV10": {"on_each_member's_sign": {"agree": 3, "disagree": 0}, "on_each_pair's_order": {"agree": 3, "disagree": 0}, "mean_difference": 1.14, "mean_absolute_difference_as_percent_of_the_mean_size": 26.0, "mean_absolute_difference_in_changes_between_members_as_percent_of_their_mean_size": 4.6}}}, {"quantity": "the barrier to uniform reversal by the tetragonal structure, in meV per formula unit", "methods_and_checks": ["DFT, from structures that the learned potential PET-MAD proposed. Each semilocal functional has its own relaxations, and any other method is a single point on those of r²SCAN+rVV10. A film is a bulk cell, strained from its own composition's stress-free polar phase. A barrier is its top over the starting state, so it leaves out the larger climb from any lower structure on the way. Barriers have no measured values. The nearest checks against measurements follow, for r²SCAN+rVV10. The steepest slope of a uniform reversal's energy against its polarisation, on the route where it's least, against the coercive fields along c of (111) HfO2 films with Ce, Y or Zr: 7.7 times as large on 5 values (mark 50%). This missed our marks. Films switch by nuclei and moving walls."], "members": [{"member": "n = 0 (Hf32O64)", "r²SCAN+rVV10": 86.2, "r²SCAN": 85.0, "PBEsol": 80.4, "LDA": 79.7, "HSE06": 81.0}, {"member": "n = 1 (Hf30Sc2O63)", "r²SCAN+rVV10": 67.5, "r²SCAN": 68.1, "PBEsol": 63.4, "LDA": 60.7, "HSE06": 63.7}, {"member": "n = 2 (Hf28Sc4O62)", "r²SCAN+rVV10": 51.0, "r²SCAN": 53.1, "PBEsol": 48.7, "LDA": 45.0, "HSE06": 47.6}], "agreement": {"margin": 2.0, "all methods": {"on_each_member's_sign": {"agree": 3, "disagree": 0}, "on_each_pair's_order": {"agree": 3, "disagree": 0}}, "r²SCAN against r²SCAN+rVV10": {"on_each_member's_sign": {"agree": 3, "disagree": 0}, "on_each_pair's_order": {"agree": 3, "disagree": 0}, "mean_difference": 0.5, "mean_absolute_difference_as_percent_of_the_mean_size": 1.9, "mean_absolute_difference_in_changes_between_members_as_percent_of_their_mean_size": 9.4}, "PBEsol against r²SCAN+rVV10": {"on_each_member's_sign": {"agree": 3, "disagree": 0}, "on_each_pair's_order": {"agree": 3, "disagree": 0}, "mean_difference": -4.07, "mean_absolute_difference_as_percent_of_the_mean_size": 6.0, "mean_absolute_difference_in_changes_between_members_as_percent_of_their_mean_size": 9.9}, "LDA against r²SCAN+rVV10": {"on_each_member's_sign": {"agree": 3, "disagree": 0}, "on_each_pair's_order": {"agree": 3, "disagree": 0}, "mean_difference": -6.43, "mean_absolute_difference_as_percent_of_the_mean_size": 9.4, "mean_absolute_difference_in_changes_between_members_as_percent_of_their_mean_size": 2.3}, "HSE06 against r²SCAN+rVV10": {"on_each_member's_sign": {"agree": 3, "disagree": 0}, "on_each_pair's_order": {"agree": 3, "disagree": 0}, "mean_difference": -4.13, "mean_absolute_difference_as_percent_of_the_mean_size": 6.1, "mean_absolute_difference_in_changes_between_members_as_percent_of_their_mean_size": 5.1}}}, {"quantity": "the barrier to uniform reversal across the cation planes, in meV per formula unit", "methods_and_checks": ["DFT, from structures that the learned potential PET-MAD proposed. Each semilocal functional has its own relaxations, and any other method is a single point on those of r²SCAN+rVV10. A film is a bulk cell, strained from its own composition's stress-free polar phase. A barrier is its top over the starting state, so it leaves out the larger climb from any lower structure on the way. Barriers have no measured values. The nearest checks against measurements follow, for r²SCAN+rVV10. The steepest slope of a uniform reversal's energy against its polarisation, on the route where it's least, against the coercive fields along c of (111) HfO2 films with Ce, Y or Zr: 7.7 times as large on 5 values (mark 50%). This missed our marks. Films switch by nuclei and moving walls."], "members": [{"member": "n = 0 (Hf32O64)", "r²SCAN+rVV10": 171.1, "r²SCAN": 184.4, "PBEsol": 173.4, "LDA": 171.7, "HSE06": 200.3}, {"member": "n = 1 (Hf30Sc2O63)", "r²SCAN+rVV10": 168.4, "r²SCAN": 178.6, "PBEsol": 167.6, "LDA": 167.5, "HSE06": 193.3}, {"member": "n = 2 (Hf28Sc4O62)", "r²SCAN+rVV10": 159.7, "r²SCAN": 167.5, "PBEsol": 156.6, "LDA": 158.5, "HSE06": 184.2}], "agreement": {"margin": 2.0, "all methods": {"on_each_member's_sign": {"agree": 3, "disagree": 0}, "on_each_pair's_order": {"agree": 3, "disagree": 0}}, "r²SCAN against r²SCAN+rVV10": {"on_each_member's_sign": {"agree": 3, "disagree": 0}, "on_each_pair's_order": {"agree": 3, "disagree": 0}, "mean_difference": 10.4, "mean_absolute_difference_as_percent_of_the_mean_size": 6.3, "mean_absolute_difference_in_changes_between_members_as_percent_of_their_mean_size": 48.2}, "PBEsol against r²SCAN+rVV10": {"on_each_member's_sign": {"agree": 3, "disagree": 0}, "on_each_pair's_order": {"agree": 3, "disagree": 0}, "mean_difference": -0.533, "mean_absolute_difference_as_percent_of_the_mean_size": 1.2, "mean_absolute_difference_in_changes_between_members_as_percent_of_their_mean_size": 47.4}, "LDA against r²SCAN+rVV10": {"on_each_member's_sign": {"agree": 3, "disagree": 0}, "on_each_pair's_order": {"agree": 3, "disagree": 0}, "mean_difference": -0.5, "mean_absolute_difference_as_percent_of_the_mean_size": 0.5, "mean_absolute_difference_in_changes_between_members_as_percent_of_their_mean_size": 15.8}, "HSE06 against r²SCAN+rVV10": {"on_each_member's_sign": {"agree": 3, "disagree": 0}, "on_each_pair's_order": {"agree": 3, "disagree": 0}, "mean_difference": 26.2, "mean_absolute_difference_as_percent_of_the_mean_size": 15.7, "mean_absolute_difference_in_changes_between_members_as_percent_of_their_mean_size": 41.2}}}, {"quantity": "the barrier on the lowest free path found, in meV per formula unit", "methods_and_checks": ["DFT, from structures that the learned potential PET-MAD proposed. Each semilocal functional has its own relaxations, and any other method is a single point on those of r²SCAN+rVV10. A film is a bulk cell, strained from its own composition's stress-free polar phase. A barrier is its top over the starting state, so it leaves out the larger climb from any lower structure on the way. On a free path the rows of atoms needn't reverse in step, so its barrier depends on the cell's size. The main method is r²SCAN+rVV10. The other methods have only the saddle that is highest in the main one. Barriers have no measured values. The nearest checks against measurements follow, for r²SCAN+rVV10. The steepest slope of a uniform reversal's energy against its polarisation, on the route where it's least, against the coercive fields along c of (111) HfO2 films with Ce, Y or Zr: 7.7 times as large on 5 values (mark 50%). This missed our marks. Films switch by nuclei and moving walls."], "members": [{"member": "n = 0 (Hf32O64)", "r²SCAN+rVV10": 62.4, "r²SCAN": 66.7, "PBEsol": 61.2, "LDA": 61.1}, {"member": "n = 1 (Hf30Sc2O63)", "r²SCAN+rVV10": 44.1, "r²SCAN": 42.6, "PBEsol": 39.7, "LDA": 42.8, "HSE06": 40.2}, {"member": "n = 2 (Hf28Sc4O62)", "r²SCAN+rVV10": 34.1, "r²SCAN": 37.4, "PBEsol": 31.9, "LDA": 23.7, "HSE06": 34.4}]}, {"quantity": "the polarisation that reverses by the tetragonal structure, in μC/cm²", "methods_and_checks": ["DFT, from structures that the learned potential PET-MAD proposed. Each semilocal functional has its own relaxations, and any other method is a single point on those of r²SCAN+rVV10. A film is a bulk cell, strained from its own composition's stress-free polar phase. The nearest checks against measurements follow, for r²SCAN+rVV10. The polarisation by the tetragonal route, against spontaneous ones inferred from Y-doped HfO2 films: 12% off on 3 values (mark 20%). This met our marks. That polarisation, against √3 times the remanent one of (111) HfO2 films with Ce, Y or Zr: 2.1 times as large on 5 values (mark 20%); the changes are 46% off; 2 of 2 go the right way. This missed our marks. A remanent value counts only the part of a film that is polar and switches."], "members": [{"member": "n = 0 (Hf32O64)", "r²SCAN+rVV10": 53.9, "r²SCAN": 52.1, "PBEsol": 54.4, "LDA": 56.8}, {"member": "n = 1 (Hf30Sc2O63)", "r²SCAN+rVV10": 50.3, "r²SCAN": 48.7, "PBEsol": 50.8, "LDA": 52.9}, {"member": "n = 2 (Hf28Sc4O62)", "r²SCAN": 42.1, "PBEsol": 43.8, "LDA": 45.6}]}, {"quantity": "the polarisation that reverses across the cation planes, in μC/cm²", "methods_and_checks": ["DFT, from structures that the learned potential PET-MAD proposed. Each semilocal functional has its own relaxations, and any other method is a single point on those of r²SCAN+rVV10. A film is a bulk cell, strained from its own composition's stress-free polar phase. The nearest checks against measurements follow, for r²SCAN+rVV10. The polarisation by the tetragonal route, against spontaneous ones inferred from Y-doped HfO2 films: 12% off on 3 values (mark 20%). This met our marks. That polarisation, against √3 times the remanent one of (111) HfO2 films with Ce, Y or Zr: 2.1 times as large on 5 values (mark 20%); the changes are 46% off; 2 of 2 go the right way. This missed our marks. A remanent value counts only the part of a film that is polar and switches."], "members": [{"member": "n = 0 (Hf32O64)", "r²SCAN+rVV10": 68.1, "r²SCAN": 69.3, "PBEsol": 67.7, "LDA": 67.4}, {"member": "n = 1 (Hf30Sc2O63)", "r²SCAN+rVV10": 67.5, "r²SCAN": 68.5, "PBEsol": 67.2, "LDA": 67.0}, {"member": "n = 2 (Hf28Sc4O62)", "r²SCAN+rVV10": 70.3, "r²SCAN": 70.7, "PBEsol": 69.7, "LDA": 70.0}], "agreement": {"margin": 0.3, "all methods": {"on_each_member's_sign": {"agree": 3, "disagree": 0}, "on_each_pair's_order": {"agree": 3, "disagree": 0}}, "r²SCAN against r²SCAN+rVV10": {"on_each_member's_sign": {"agree": 3, "disagree": 0}, "on_each_pair's_order": {"agree": 3, "disagree": 0}, "mean_difference": 0.867, "mean_absolute_difference_as_percent_of_the_mean_size": 1.3, "mean_absolute_difference_in_changes_between_members_as_percent_of_their_mean_size": 28.6}, "PBEsol against r²SCAN+rVV10": {"on_each_member's_sign": {"agree": 3, "disagree": 0}, "on_each_pair's_order": {"agree": 3, "disagree": 0}, "mean_difference": -0.433, "mean_absolute_difference_as_percent_of_the_mean_size": 0.6, "mean_absolute_difference_in_changes_between_members_as_percent_of_their_mean_size": 10.7}, "LDA against r²SCAN+rVV10": {"on_each_member's_sign": {"agree": 3, "disagree": 0}, "on_each_pair's_order": {"agree": 3, "disagree": 0}, "mean_difference": -0.5, "mean_absolute_difference_as_percent_of_the_mean_size": 0.7, "mean_absolute_difference_in_changes_between_members_as_percent_of_their_mean_size": 14.3}}}]}